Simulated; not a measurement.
{"formula": "RaPb2As2", "space_group": "R-3m", "property": "electric field gradients and quadrupole couplings", "method": {"name": "r²SCAN+rVV10", "program": "dft", "known_error": "In our tests on 74 crystals, 83 quadrupole couplings of various elements lay typically 10% from the measured ones, and within 25% four times in five, though small ones can be far off."}, "notes": ["The gradients are for atoms at rest. Vzz is the tensor's principal value of largest size. A coupling is the size of eQVzz/h, for the isotope's tabulated quadrupole moment Q (Stone, IAEA, INDC(NDS)-0833, 2021).", "Spin–orbit coupling is left out, which can move the gradients at and beside Pb. In our tests it moved some heavy elements' by next to nothing, and Bi's in Bi₂Se₃ by over half.", "We haven't compared a gradient at Ra and Pb with measurement, so the known error doesn't cover it.", "The remaining notes are on the crystal's structure and ground state.", "Nearly all the compounds of Ra from which the hull is built are copies of like elements' compounds, so a missing competing phase is likelier than usual.", "The ground state's two gaps alone don't show whether spin–orbit coupling has inverted the bands.", "Without spin–orbit coupling, the gap in r²SCAN+rVV10 of a compound of Pb, Bi or Po can be far wider than the real one, as it is in PbTe and Bi₂Te₃."], "values": {"sites": {"Ra": {"Vzz_1e21_V_per_m2": -10.1, "asymmetry": 0.0}, "Pb": {"Vzz_1e21_V_per_m2": -9.56, "asymmetry": 0.0}, "As": {"Vzz_1e21_V_per_m2": -6.46, "asymmetry": 0.0, "Vzz_axis": "along c", "isotope": "75As", "quadrupole_coupling_size_MHz": 48.6, "highest_NQR_line_MHz": 24.3}}}, "structure": {"cell": {"a": 4.408, "c": 29.117}, "sites": [["Ra", "3a", 0, 0, 0], ["Pb", "6c", 0, 0, 0.2111], ["As", "6c", 0, 0, 0.4083]], "relaxed_in": "r²SCAN+rVV10", "starting_structure": "a guess, made by putting other elements into another crystal's structure, with its cell estimated from like compounds, by learned potentials and a fit to DFT's volumes"}, "ground_state": {"method": "r²SCAN+rVV10", "program": "dft", "energy_above_hull_meV_per_atom": 0, "magnetic_order": "none"}, "notes_on_the_results": {"notes": ["By Löwdin's projections, As's p orbital along the axis of Vzz holds 1.31 electrons, and the two across it 1.21 each on average. These counts move charge from anions to cations, so they compare only between sites with like neighbours, and to about 0.03 electron. In our tests an imbalance of under 0.2 electron followed the gradient poorly."]}, "run_times": {"this_property": ["r²SCAN+rVV10 single point with electric field gradients, 2 runs (5 atoms): 17 s (1,350 k-points) and 30 s (2,700 k-points) on 16 vCPUs (Intel Xeon).", "r²SCAN+rVV10 single point (5 atoms, 675 k-points): 38 s on 4 vCPUs (Intel Xeon).", "Together these used 15 vCPU-minutes."]}}